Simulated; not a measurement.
{"material": "amorphous Ta₅₉Ga₂₉Hf₁₂ oxide", "family": "optical oxide films and glasses", "design": {"base": "Ta", "second": "Hf", "second_percent": 12, "third": "Ga", "third_percent": 29, "fourth": null, "fourth_percent": 0}, "nominal_atomic_percent": {"Ga": 9.21, "Hf": 3.81, "O": 68.25, "Ta": 18.73}, "method": "One cell of this glass, which learned potentials quenched from the melt and DFT then relaxed. One cell's values scatter about the glass's. Springs kept the hot anions from pairing. So fast a quench leaves more disorder than a real glass has, and the composition may really crystallise or unmix. VASP then calculated the cells in r²SCAN+rVV10 at one k-point, without spin. A cell counts as relaxed if no force is over 0.15 eV/Å. A learned potential proposes how the ions follow a strain or a field, and directions in which it slides are pinned. That can leave one cell's modulus a fifth too high. The moduli are Voigt's averages, an upper bound. Neighbours are counted within 1.32 times the cation's usual distance to its three nearest anions, and their means are over the cations. The mean bond length averages each kind of bond's median. The formation energy is from the elements' crystals and molecules, whose runs had their own cutoff and k-meshes, with no correction. The electrons' responses are plain r²SCAN's. The spectrum is of independent electrons on a finer mesh, with the empty bands raised by HSE06's shift. Tauc's line is fitted where α is 30,000 to 200,000 per cm, and no gap is given where it ends well below the cells' lowest transitions. The index is at 633 nm, from ε∞ in a finite field, with that spectrum's dispersion.", "check_against_measurements": {"summary": "Against measurements on dense films and bulk glasses of oxides and oxynitrides, this method's mean error, and its root-mean-square error in a change, were: density 1% low and 5% (45 cases); Young's modulus 18% low and 21% (29 cases); index 1% high and 3% (34 cases); dielectric constant κ 3% low and 37% (76 cases); Tauc gap 13% low and 23% (31 cases, and 1 with no value). Over amorphous materials of all sorts, they were 1% high and 2% for 50 bond lengths, and 1% high and 13% for 53 coordination numbers. No formation energy or thermal conductivity was compared.", "properties": {"density": {"bar": "met", "least_change_taken_as_resolved": "12%"}, "Young's modulus": {"bar": "missed, with an error in a change of 21% (23% among films), against a bar of 11% and 64% for predicting no change", "least_change_taken_as_resolved": "26%"}, "refractive index": {"bar": "missed, with an error in a change of 4.1% among films, against a bar of 3.5% and 19% for predicting no change", "least_change_taken_as_resolved": "7%"}, "dielectric constant κ": {"bar": "missed, with an error in a change of 37% (45% among films), against a bar of 15% and 90% for predicting no change", "least_change_taken_as_resolved": "57%"}, "Tauc gap": {"bar": "missed, with an error in a change of 23%, against a bar of 9% and 39% for predicting no change", "least_change_taken_as_resolved": "26%"}, "mean bond length": {"bar": "missed, with an error in a change of 2.7% among films, against a bar of 2% and 22% for predicting no change", "least_change_taken_as_resolved": "4%"}, "mean coordination number": {"bar": "missed, with an error in a change of 13% (15% among films), against a bar of 10% and 69% for predicting no change", "least_change_taken_as_resolved": "17%"}}}, "atoms_in_the_cell": {"Ga": 9, "Hf": 4, "O": 69, "Ta": 19}, "density_g_per_cm3": 7.356, "youngs_modulus_gpa": 129.697, "mean_coordination": 5.656, "mean_bond_length_angstrom": 1.985, "formation_energy_ev_per_atom": -2.873, "static_dielectric_constant": 16.229, "refractive_index": 2.055, "tauc_gap_ev": 4.615, "bulk_modulus_gpa": 102.97, "shear_modulus_gpa": 50.267, "electronic_dielectric_constant": 4.069, "hse06_gap_between_levels_at_gamma_ev": 4.328, "failures": [], "structure_from_the_learned_potential": {"cubic_cell_side_angstrom": 11.134, "positions_angstrom": {"Ga": [[1.713, 2.971, 1.826], [7.124, 8.053, 3.996], [0.681, 5.098, 3.477], [9.837, 6.955, 4.824], [7.777, 8.365, 10.151], [3.111, 9.303, 1.672], [7.837, 3.875, 2.462], [0.733, 1.605, 4.198], [4.795, 3.862, 0.848]], "Hf": [[10.876, 7.046, 9.788], [10.024, 4.721, 7.549], [8.438, 0.925, 0.699], [3.67, 4.626, 8.709]], "O": [[8.269, 7.685, 5.419], [1.945, 2.125, 8.515], [9.319, 7.934, 11.051], [4.239, 5.61, 0.672], [1.424, 9.751, 0.986], [3.532, 0.727, 6.228], [4.318, 2.939, 7.773], [2.365, 4.389, 7.009], [3.043, 6.63, 8.111], [8.349, 8.569, 8.386], [3.656, 6.807, 5.854], [3.777, 9.659, 11.061], [9.967, 10.87, 1.641], [4.19, 9.428, 6.034], [1.364, 8.078, 6.596], [1.789, 10.99, 4.538], [6.179, 10.16, 7.889], [2.291, 4.849, 10.21], [2.599, 8.733, 4.289], [2.949, 7.468, 2.06], [10.503, 1.064, 8.229], [10.697, 3.626, 9.056], [1.324, 0.124, 10.171], [8.247, 7.818, 2.574], [4.874, 0.701, 9.375], [7.975, 4.927, 7.018], [7.675, 1.658, 4.754], [10.778, 5.728, 5.882], [6.08, 7.793, 6.735], [1.31, 1.11, 2.428], [7.204, 1.453, 10.308], [9.232, 6.003, 8.934], [8.306, 5.282, 1.322], [4.758, 3.406, 10.211], [4.14, 10.2, 2.858], [8.551, 10.786, 6.538], [1.933, 7.567, 10.559], [7.0, 6.731, 10.275], [1.687, 4.937, 1.878], [0.507, 6.014, 8.17], [5.999, 3.538, 2.245], [10.162, 1.04, 10.741], [5.405, 5.504, 8.261], [11.063, 6.283, 0.513], [0.986, 2.324, 0.277], [7.135, 0.171, 2.134], [6.861, 2.349, 7.425], [0.605, 3.296, 3.386], [3.583, 2.915, 1.978], [4.984, 1.074, 4.095], [0.258, 8.891, 9.25], [8.156, 4.274, 4.228], [10.247, 0.847, 4.516], [5.402, 7.535, 3.75], [10.717, 8.513, 4.347], [0.102, 10.453, 6.499], [0.907, 1.961, 6.061], [9.439, 2.862, 6.49], [6.802, 9.803, 4.716], [5.12, 8.16, 9.124], [4.074, 5.146, 3.564], [1.78, 6.074, 4.558], [5.769, 3.584, 5.163], [10.291, 6.118, 3.176], [6.782, 9.812, 10.664], [7.207, 3.914, 9.636], [3.035, 2.892, 4.815], [3.164, 9.523, 8.507], [8.685, 2.501, 1.699]], "Ta": [[0.418, 0.315, 0.932], [4.507, 3.331, 3.8], [2.433, 6.036, 0.506], [7.599, 3.375, 5.828], [7.192, 5.538, 8.877], [7.447, 9.236, 6.93], [0.334, 2.007, 9.509], [3.649, 6.977, 3.895], [1.737, 6.18, 6.6], [6.721, 0.366, 3.883], [4.316, 8.022, 7.382], [2.711, 2.292, 6.755], [3.644, 10.594, 4.684], [9.364, 6.727, 1.505], [6.012, 2.256, 9.108], [5.169, 9.992, 9.713], [1.909, 9.475, 9.918], [10.014, 0.844, 6.385], [0.913, 9.322, 5.279]]}}, "structure_relaxed_by_dft": {"cubic_cell_side_angstrom": 10.992, "positions_angstrom": {"Ga": [[1.519, 3.109, 1.831], [7.145, 7.807, 4.115], [0.531, 4.988, 3.77], [10.058, 7.169, 4.845], [7.284, 8.112, 10.071], [3.405, 9.279, 1.696], [7.737, 3.643, 2.154], [0.966, 1.617, 4.165], [4.595, 3.805, 0.739]], "Hf": [[10.273, 7.21, 9.455], [9.785, 4.624, 7.296], [8.235, 0.502, 0.44], [3.276, 4.595, 8.697]], "O": [[8.382, 7.581, 5.524], [1.998, 2.472, 8.507], [8.909, 7.763, 10.951], [4.01, 5.536, 0.713], [1.64, 9.785, 1.072], [3.475, 0.673, 6.322], [4.292, 3.147, 7.472], [2.163, 4.451, 6.904], [2.678, 6.774, 8.186], [8.573, 8.46, 8.489], [3.555, 6.827, 6.018], [4.07, 10.033, 0.089], [9.825, 10.569, 1.514], [4.487, 9.148, 6.242], [0.517, 7.82, 5.981], [2.057, 0.009, 4.322], [6.417, 10.092, 7.893], [1.97, 4.934, 10.17], [2.563, 8.73, 4.584], [3.044, 7.519, 2.291], [10.503, 0.984, 8.159], [10.378, 3.577, 8.866], [1.426, 0.28, 10.088], [8.009, 7.584, 2.544], [4.467, 0.786, 8.833], [7.77, 4.688, 6.66], [7.586, 1.344, 4.507], [10.69, 5.37, 5.601], [6.349, 7.4, 7.19], [1.266, 1.197, 2.33], [6.616, 1.109, 10.0], [8.832, 5.917, 8.548], [8.467, 5.088, 1.232], [4.458, 3.375, 9.965], [4.522, 9.835, 3.139], [8.717, 10.494, 6.469], [2.556, 7.792, 10.763], [6.804, 6.354, 10.061], [1.482, 5.016, 2.015], [0.222, 6.07, 8.0], [5.841, 3.445, 2.104], [10.0, 0.934, 10.492], [4.879, 5.772, 8.231], [0.023, 6.577, 0.3], [0.707, 2.474, 0.315], [7.028, 10.89, 2.019], [6.706, 2.047, 7.073], [0.398, 3.223, 3.42], [3.394, 2.885, 1.903], [4.863, 1.081, 4.079], [0.483, 8.776, 9.291], [8.154, 3.92, 3.917], [10.564, 0.345, 4.476], [5.447, 7.212, 4.053], [10.442, 8.744, 3.841], [0.446, 10.275, 6.579], [0.885, 1.952, 6.062], [9.349, 2.651, 6.299], [6.812, 9.554, 4.819], [5.369, 8.354, 9.36], [4.025, 5.011, 3.572], [1.863, 5.993, 4.564], [5.72, 3.482, 4.979], [10.262, 6.222, 3.186], [7.042, 9.826, 10.647], [6.817, 3.857, 9.042], [2.881, 2.801, 4.711], [3.316, 9.33, 8.509], [8.288, 2.214, 1.264]], "Ta": [[0.398, 0.332, 0.903], [4.438, 3.168, 3.655], [2.233, 6.116, 0.609], [7.54, 3.097, 5.497], [6.862, 5.589, 8.389], [7.613, 9.028, 6.973], [0.337, 2.1, 9.433], [3.642, 6.809, 4.017], [1.616, 6.289, 6.564], [6.488, 0.086, 3.715], [4.379, 7.788, 7.685], [2.698, 2.331, 6.649], [3.758, 10.297, 4.919], [9.298, 6.664, 1.534], [5.738, 2.261, 8.649], [5.39, 10.345, 9.657], [2.087, 9.462, 9.936], [10.111, 0.769, 6.364], [0.734, 9.577, 4.875]]}}, "run_times": ["melt and quench on the learned potential PET-MAD-S 1.6 (with VASP's single points, to correct its pressure), 5 runs (98 to 101 atoms): 4,827 to 8,355 s each on 4 vCPUs (Intel Xeon).", "r²SCAN+rVV10 relaxation in VASP, 6 runs (98 to 101 atoms): 719 to 5,386 s each on 16 vCPUs (AMD EPYC, Intel Xeon).", "r²SCAN response to a field in VASP, 4 runs (98 to 101 atoms): 1,887 to 3,033 s each on 16 vCPUs (AMD EPYC, Intel Xeon).", "r²SCAN response to a field in VASP (again, by damped steps, as the Born charges had missed their sum rule) (101 atoms): 4,627 s on 16 vCPUs (AMD EPYC).", "r²SCAN+rVV10 force constants in VASP, 4 runs (98 to 101 atoms): 1,134 to 1,720 s each on 16 vCPUs (AMD EPYC, Intel Xeon).", "r²SCAN+rVV10 elastic constants in VASP, 6 runs (98 to 101 atoms): 1,831 to 3,025 s each on 16 vCPUs (AMD EPYC, Intel Xeon).", "HSE06 levels in VASP, 4 runs (98 to 101 atoms): 294 to 476 s each on 16 vCPUs (AMD EPYC, Intel Xeon).", "r²SCAN optical spectrum in VASP, 4 runs (98 to 101 atoms): 563 to 952 s each on 16 vCPUs (AMD EPYC, Intel Xeon).", "melt and quench on the learned potential PET-MAD-S 1.6 (100 atoms): 7,880 s on 4 vCPUs (AMD EPYC)."]}